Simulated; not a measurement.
{"formula": "MgGa2GeO6", "space_group": "C2/c", "property": "band gap", "method": {"name": "HSE06, without phonons or spin–orbit coupling, but for the values that name the coupling", "program": "dft", "known_error": "In our tests on crystals other than halides to which it gave 4 to 6 eV, HSE06 missed 14 measured band gaps by 0.4 eV on average, nearly always too narrow, and 28 edges of absorption by as much, either way."}, "values": {"band_gap_eV": 4.08, "gap_type": "direct", "valence_top_at": "Γ", "conduction_bottom_at": "Γ", "least_direct_gap_eV": 4.08, "band_gap_with_spin_orbit_eV": 4.08}, "structure": {"cell": {"a": 9.076, "b": 10.339, "c": 5.5, "beta": 114.21}, "sites": [["Mg", "4e", 0, 0.0986, 0.25], ["Ga", "8f", 0.1383, 0.4182, 0.1787], ["Ge", "4e", 0, 0.8155, 0.25], ["O", "8f", 0.1076, 0.2434, 0.0726], ["O", "8f", 0.1174, 0.4293, 0.4961], ["O", "8f", 0.1234, 0.0747, 0.6673]], "relaxed_in": "r²SCAN", "starting_structure": "a calculated one from the Alexandria database"}, "ground_state": {"method": "r²SCAN", "program": "dft", "energy_above_hull_meV_per_atom": 126, "band_gap_eV": 2.97, "magnetic_order": "none"}, "notes_on_the_results": {"notes": ["Spin–orbit coupling doesn't change the gap in r²SCAN on this structure, and so is taken not to change HSE06's."]}, "run_times": {"this_property": ["HSE06 single point with band energies (20 atoms, 45 k-points, bands at 7 k-points): 31 s on 16 vCPUs (AMD EPYC).", "r²SCAN+SOC single point with band energies (20 atoms, 45 k-points, with a search for the band edges over many further k-points): 16 s on 16 vCPUs (AMD EPYC).", "Together these used 13 vCPU-minutes.", "Of these, the runs added for a study of the band edges with spin–orbit coupling (methods run: r²SCAN+SOC) used 4.3 vCPU-minutes.", "A calculation may also rest on runs that weren't added for it."]}}